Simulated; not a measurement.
{"subject": "InGaZnO₄ with Ti on 6.25% of the Ga sites (7.7×10²⁰ cm⁻³)", "series": ["Dopants on 6.25% of the Ga sites of InGaZnO₄ (7.7×10²⁰ cm⁻³)", "Ti on Ga in InGaZnO₄"], "host": {"name": "InGaZnO₄", "space_group": "R3m", "conventional_vectors_ang": {"a": [-1.655, 2.867, 0.0], "b": [3.311, 0.0, 0.0], "c": [0.0, 0.0, -25.765]}, "about": "Its lattice was relaxed beforehand in our DFT code, with r²SCAN. It's a crystal with its Ga and Zn in separate layers. Real IGZO has those mixed, and in transistors is mostly amorphous.", "conduction_edge_at": "Γ", "valence_edge_at": "0.33 of the way from Γ to Z"}, "cell": {"about": "One neutral dopant in a periodic cell with the undoped lattice, so the dopants form an ordered array, all of them substitutional, with no pairs, clusters or compensating defects. It doesn't show whether so much can be dissolved, or how much of it would be active in a real sample. In particular, one neutral dopant can't form a negative DX centre by taking another's electron.", "formula": "Zn16In16Ga15O64Ti", "nearest_dopants_apart_ang": 11.5, "vectors_ang": [[-6.621, 3.823, 8.588], [6.621, 3.823, 8.588], [0.0, 7.646, -8.588]]}, "structure": {"method": "r²SCAN in VASP 6.6.1 (our patched build), on a k-mesh of 3×3×3, through Γ, with our own optimiser. PBEsol first relaxed 6 starts with no symmetry in a cell of 63 atoms: the dopant on its site, with its neighbours moved out or in, with a bond broken in either of two ways, and shaken. r²SCAN then relaxed the lowest few there, each with the symmetry that it nearly had, and the best once more with no symmetry and a bond stretched. The lowest, and up to three others that might be lower at this concentration, were then relaxed in this cell. A form with less symmetry is taken only if it's lower by about 0.03 eV. In r²SCAN, a dopant whose valence differs from the replaced atom's began with a moment, and unless one is given lost it, or was lower without it. A hybrid's own relaxation, which wasn't run, might trap a carrier that this leaves free.", "site": "Ga site, beside 5 O", "point_group": "3m", "keeps_the_site's_symmetry": true, "dopant's_move_ang": 0.01, "bonds_ang": ["O 1.866", "O 1.866", "O 1.866", "O 1.951", "O 1.977"], "the_replaced_atom's_bonds_ang": ["O 1.911", "O 1.911", "O 1.911", "O 1.954", "O 1.971"], "atoms_near_the_dopant_ang": ["Ti 0.000 0.000 0.000", "O -1.616 0.933 -0.011", "O 0.000 -1.866 -0.011", "O 1.616 0.933 -0.011", "O 0.000 0.000 1.951", "O 0.000 0.000 -1.977", "Zn -1.668 0.963 -2.593", "Zn 0.000 -1.926 -2.593", "Zn 1.668 0.963 -2.593", "Ga 1.659 2.892 -0.004", "Ga -1.675 -2.883 -0.004", "Ga -1.659 2.892 -0.004", "Ga -3.334 -0.009 -0.004", "Ga 1.675 -2.883 -0.004", "Ga 3.334 -0.009 -0.004", "In -1.666 0.962 3.066", "In 0.000 -1.923 3.066", "In 1.666 0.962 3.066", "O 1.653 2.843 1.938", "O -1.635 -2.853 1.938", "O -1.653 2.843 1.938", "O -3.289 0.010 1.938", "O 1.635 -2.853 1.938", "O 3.289 0.010 1.938", "O 0.000 3.828 -0.027", "O -3.315 -1.914 -0.027", "O 3.315 -1.914 -0.027", "O 1.657 2.843 -1.964", "O -1.634 -2.856 -1.963", "O -1.657 2.843 -1.964", "O -3.290 0.013 -1.964", "O 1.634 -2.856 -1.963", "O 3.290 0.013 -1.964"]}, "lattice_strain": {"method": "r²SCAN in VASP 6.6.1 (our patched build): the doped cell's stress, less the undoped cell's and corrected for the plane waves' cutoff and the forces left on its atoms, over the host's stiffness. This is the strain that would free the cell, to first order, averaged over the dopant's orientations. It includes the free carriers' own effect. The bands below are at the undoped lattice, and the gap's further change is the undoped host's under this strain, in r²SCAN.", "known_error": "Against measured lattices, for 17 dopants in Si, Ge, diamond, GaAs, GaSb and two oxides, the median error in the strain over the dopants' density was 0.25 Å³, or 9%, with every sign right, which passed our check. In those oxides, Nb's in SrTiO₃ was 1% too large, and Sn's in In₂O₃ 37% too small. It has no layered host.", "mean_linear_strain_percent": 0.171, "by_axis_percent": {"across c": 0.184, "along c": 0.145}, "linear_strain_over_the_dopants'_density_ang3": 2.23, "gap's_further_change_eV": -0.019}, "bands": {"method": "Each method is a self-consistent run in VASP 6.6.1 (our patched build) on the structure above, with a Gaussian smearing of 0.08 eV and no spin–orbit coupling. Our own script unfolds its orbitals by projecting them on the host's Bloch states. A doped cell's band edge is where most of the weight of the host's edge state has gone, so the dopant's own states may lie in the gap beyond it. Where the dopant splits degenerate states, an edge or valley is the mean of those that fold onto one k-point of the cell. Changes are from the same cell with no dopant, and an edge's own shift is against the mean potential at the cores of the host's atoms beyond the dopant's neighbours. A share on an atom is that of the weight within all the atoms' spheres. Carriers count as free where over half of their orbital (or 35%, if that gives a whole number of them) lies on the host's few states nearest the edge, or nearly all on its nearest dozen, and the edge itself holds some. Two filled orbitals that share one such state evenly count as one. The plane waves reach 430 eV, with the PAW files Ga_d_GW, In_d_GW, O_GW, Ti_sv and Zn_GW. The undoped host's Fermi surface for that many carriers comes from fine k-meshes of its primitive cell, in the same method, at 0 K, and gives the rigid bands' values. The unfolded band's shift and slope at one pair of k-points then give the values with the dopant, and those with the same carriers in a uniform background in its place. Those points lie away from the array's Bragg planes, on HSE06's surface for the nearest of 0.5, 1, 2 or 3 carriers in the cell. An ordered array also slows an orbital just by mixing in the host's states that it folds nearby, as a random alloy wouldn't. So the slope is divided by that which the same mixture of up to 14 of the nearest would have in the rigid bands. The Fermi level and the edges keep the array's repulsion between those states, except among nearly level ones, whose mean is taken. The optical mass is ne²/ε₀ωp², with ωp unscreened, so a measured plasma edge lies lower by about √ε∞. It has no enhancement by phonons. None of these functionals has the carriers' dynamical screening, which narrows a real doped crystal's gap, and only the hybrid has part of their exchange. The absorption edge is the lowest vertical transition that the carriers don't block, whether or not it's allowed, with no excitons or band tails. The band that holds no carriers is taken to shift as its edge does. The array folds host states near the conduction edge onto each other, and the dopant's self-consistent potential mixes them. The scattering potential is the root-mean-square matrix element between those that first become nearly level, about 1.09 eV from the edge and 0.60 Å⁻¹ apart, times the cell's volume. Where a second band is nearly level at the same wavevector, the mean includes the element with it too, which may be zero by symmetry. In the Born approximation the rate of scattering between them goes as its square. It isn't a mobility, and says nothing of scattering between other states. It's left out where the dopant mixes them strongly with further levels. Levels are from the doped cell's valence edge, and their ranges are over the k-points that were run. The dopant's own are the states with over a quarter of their weight on it, within the energies that were looked at.", "known_error": "The masses missed our check against measured plasma energies: for 10 pairs of host and dopant, HSE06's median error was 32%, and the meta-GGAs' 19 to 34%. In HSE06, Mo in In₂O₃ got no mass, and counts as a miss. P in Ge was within 1%, Sn in In₂O₃ about 10% too light, C in GaAs 45% too heavy, and Nb in SrTiO₃ 65% too light. Two labs' masses for Al in ZnO themselves differ by a factor of 1.8. The rise of the absorption edge, or of the Fermi level over the valence edge, missed our check: for 10 donors in oxides and GaN, HSE06's was always above the measured one, by a median of 0.24 eV, or 82%, and the meta-GGAs' by 0.23 to 0.29 eV. It had the right order in 39 of the 41 pairs of one lab's samples that differ by over 0.05 eV. The gap's narrowing by carriers missed our check: for Si in β-Ga₂O₃ and Zn in GaAs, HSE06 gave only about 12% of that inferred from measurements, and the meta-GGAs about 5%. Which of a dopant's carriers are bound, and its own levels, weren't checked against measurements, and one dopant in a cell can't be a mixture of charge states. Mo on 6.25% of In₂O₃'s In sites has no free electrons here in HSE06, though measured Mo-doped films have 2 to 5×10²⁰ cm⁻³. In our tests on F in ZnO and Al in Si, a cutoff of 620 eV with finer grids moved the meta-GGAs' change of gap, Fermi level and mass by at most 1%. For Al in 54 atoms of Si, a finer k-mesh moved HSE06's by 3%, 1% and under 1%. The array's shape matters. For 147 dopants in two shapes of cell, scaled to one concentration, r²SCAN's change of gap differed by a median of 0.012 eV (28% of it), and for one in ten by over 0.04 eV, or more than its own size. Between two shapes of cell, for 120 donors and acceptors in r²SCAN, the dopant's effect on the Fermi level differed by a median of 0.006 eV (2% of its depth), and for one in ten by over 0.04 eV (9%). Its effect on the mass differed by under 4% of the mass for nine in ten.", "r²SCAN, a meta-GGA": {"k_mesh": "3×3×3, through Γ", "spin": "It was run without spin.", "outcome": "Each dopant gives 1 free electron to the host's conduction band, or 7.7×10²⁰ cm⁻³.", "undoped_gap_eV": 1.746, "gap_change_eV": 0.073, "conduction_edge": {"shift_eV": 0.039, "weight_kept_percent": 98, "on_the_dopant_percent": 0.4}, "valence_edge": {"shift_eV": -0.034, "weight_kept_percent": 96, "on_the_dopant_percent": 0.2}, "free_electrons": {"with_the_dopant": {"fermi_level_above_the_conduction_edge_eV": 0.965, "fermi_level_above_the_valence_edge_eV": 2.784, "absorption_edge's_rise_eV": 1.04, "optical_mass_in_electron_masses": 0.404, "unscreened_plasma_energy_eV": 1.62}, "undoped_in_a_uniform_background": {"gap_change_eV": -0.001, "fermi_level_above_the_conduction_edge_eV": 1.003, "absorption_edge's_rise_eV": 1.003, "optical_mass_in_electron_masses": 0.389, "unscreened_plasma_energy_eV": 1.65}, "undoped_with_rigid_bands": {"fermi_level_above_the_conduction_edge_eV": 1.0, "absorption_edge's_rise_eV": 1.001, "optical_mass_in_electron_masses": 0.39, "optical_mass_by_axis": {"across c": 0.388, "along c": 0.394}, "unscreened_plasma_energy_eV": 1.65, "states_at_the_fermi_level_per_eV_cm3": 1.5e+21}}, "band_at_the_fermi_surface": {"slope_over_the_undoped_band's": 0.97, "with_only_the_seven_nearest_put_down_to_the_array": 0.97, "with_the_array's_own_slowing": 0.96, "weight_kept_percent": 97, "on_the_dopant_percent": 1.1, "mostly_in_its_shell": "d", "on_the_replaced_atom_when_undoped_percent": 1.0}, "scattering_potential_for_electrons_eV_ang3": 69.0, "dopant's_own_levels": [{"shell": "d", "lies": "in the conduction band", "mean_eV": 3.28, "range_eV": [3.25, 3.4], "filled_percent": 0, "on_the_dopant_percent": 74}, {"shell": "d", "lies": "in the conduction band", "mean_eV": 3.78, "range_eV": [3.69, 3.86], "filled_percent": 0, "on_the_dopant_percent": 67}], "energies_looked_at_eV": [-1.2, 5.3]}, "TASK, a meta-GGA made for band gaps": {"k_mesh": "3×3×3, through Γ", "spin": "It was run without spin.", "outcome": "The run's coarse k-mesh counts 0.99 free electrons for each dopant, but our finer estimate is unreliable here, so they are given no number, Fermi level or mass.", "undoped_gap_eV": 2.672, "gap_change_eV": 0.05, "conduction_edge": {"shift_eV": 0.011, "weight_kept_percent": 99, "on_the_dopant_percent": 0.4}, "valence_edge": {"shift_eV": -0.039, "weight_kept_percent": 96, "on_the_dopant_percent": 0.2}, "scattering_potential_for_electrons_eV_ang3": 100.0, "dopant's_own_levels": [{"shell": "d", "lies": "in the conduction band", "mean_eV": 3.6, "range_eV": [3.6, 3.6], "filled_percent": 0, "on_the_dopant_percent": 85}, {"shell": "d", "lies": "in the conduction band", "mean_eV": 3.61, "range_eV": [3.6, 3.61], "filled_percent": 0, "on_the_dopant_percent": 86}, {"shell": "d", "lies": "in the conduction band", "mean_eV": 4.19, "range_eV": [3.97, 4.41], "filled_percent": 0, "on_the_dopant_percent": 63}, {"shell": "d", "lies": "in the conduction band", "mean_eV": 5.74, "range_eV": [5.44, 5.97], "filled_percent": 0, "on_the_dopant_percent": 38}], "energies_looked_at_eV": [-1.1, 6.2]}, "LAK, a meta-GGA made for gaps and bonding": {"k_mesh": "3×3×3, through Γ", "spin": "It was run without spin.", "outcome": "Each dopant gives 1 free electron to the host's conduction band, or 7.7×10²⁰ cm⁻³.", "undoped_gap_eV": 1.978, "gap_change_eV": 0.078, "conduction_edge": {"shift_eV": 0.043, "weight_kept_percent": 99, "on_the_dopant_percent": 0.4}, "valence_edge": {"shift_eV": -0.035, "weight_kept_percent": 96, "on_the_dopant_percent": 0.2}, "free_electrons": {"with_the_dopant": {"fermi_level_above_the_conduction_edge_eV": 0.937, "fermi_level_above_the_valence_edge_eV": 2.993, "absorption_edge's_rise_eV": 1.017, "optical_mass_in_electron_masses": 0.409, "unscreened_plasma_energy_eV": 1.61}, "undoped_in_a_uniform_background": {"gap_change_eV": 0.01, "fermi_level_above_the_conduction_edge_eV": 0.973, "absorption_edge's_rise_eV": 0.984, "optical_mass_in_electron_masses": 0.393, "unscreened_plasma_energy_eV": 1.64}, "undoped_with_rigid_bands": {"fermi_level_above_the_conduction_edge_eV": 0.971, "absorption_edge's_rise_eV": 0.973, "optical_mass_in_electron_masses": 0.393, "optical_mass_by_axis": {"across c": 0.39, "along c": 0.399}, "unscreened_plasma_energy_eV": 1.64, "states_at_the_fermi_level_per_eV_cm3": 1.5e+21}}, "band_at_the_fermi_surface": {"slope_over_the_undoped_band's": 0.96, "with_only_the_seven_nearest_put_down_to_the_array": 0.96, "with_the_array's_own_slowing": 0.96, "weight_kept_percent": 97, "on_the_dopant_percent": 1.5, "mostly_in_its_shell": "d", "on_the_replaced_atom_when_undoped_percent": 1.0}, "scattering_potential_for_electrons_eV_ang3": 67.0, "dopant's_own_levels": [{"shell": "d", "lies": "in the conduction band", "mean_eV": 3.62, "range_eV": [3.39, 3.99], "filled_percent": 0, "on_the_dopant_percent": 73}], "energies_looked_at_eV": [-1.2, 5.6]}, "no_result": {"HSE06": "It wasn't run in this cell."}, "agreement": "The methods that give one agree on the number of free carriers. At the undoped lattice the gap widens in r²SCAN, TASK and LAK. Against the rigid bands', the optical mass changes by no more than 8% in r²SCAN and LAK."}, "run_times": ["PBEsol relaxation of a doped cell in VASP, 6 runs (63 atoms): 446 to 1,532 s each on 8 vCPUs (AMD EPYC).", "r²SCAN relaxation of a doped cell in VASP, 6 runs (63 to 112 atoms): 1,232 to 5,583 s each on 32 vCPUs (AMD EPYC, Intel Xeon).", "r²SCAN bands of the doped cell in VASP (112 atoms): 1,504 s on 32 vCPUs (AMD EPYC).", "r²SCAN bands of the undoped cell in VASP (112 atoms): 1,329 s on 32 vCPUs (Intel Xeon).", "r²SCAN bands of the undoped cell with carriers in a uniform background in VASP (112 atoms): 1,928 s on 32 vCPUs (AMD EPYC).", "TASK bands of the doped cell in VASP (112 atoms): 2,598 s on 32 vCPUs (Intel Xeon).", "TASK bands of the undoped cell in VASP (112 atoms): 3,031 s on 32 vCPUs (AMD EPYC).", "TASK bands of the undoped cell with carriers in a uniform background in VASP (112 atoms): 2,335 s on 32 vCPUs (AMD EPYC).", "LAK bands of the doped cell in VASP (112 atoms): 1,377 s on 32 vCPUs (Intel Xeon).", "LAK bands of the undoped cell in VASP (112 atoms): 1,080 s on 32 vCPUs (Intel Xeon).", "LAK bands of the undoped cell with carriers in a uniform background in VASP (112 atoms): 1,717 s on 32 vCPUs (AMD EPYC).", "r²SCAN stress of the doped cell in VASP (112 atoms): 2,483 s on 32 vCPUs (AMD EPYC).", "r²SCAN stress of the undoped cell in VASP (112 atoms): 1,818 s on 32 vCPUs (AMD EPYC)."]}